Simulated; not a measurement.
{"formula": "ZrB12", "space_group": "Fm-3m", "property": "relaxed structure and ground state", "method": {"name": "PBE0", "program": "dft", "in_general": "The crystal is relaxed with density functional theory in a plane-wave PAW code, using PBE0, a hybrid functional with a quarter of exact exchange, with spin. DFT starts from a learned potential's guess (PET-MAD or PET-OMat) where that lies near the starting structure, and from the starting structure too where the guess goes far. A few collinear magnetic orders are tried wherever a moment survives, and the relaxation keeps the starting symmetry unless such an order lowers it. All this is at 0 K, for perfectly ordered crystals, without zero-point energy, spin–orbit coupling, a Hubbard U or long-range dispersion forces. Here r²SCAN relaxes each crystal first and searches its magnetic orders. PBE0 then relaxes it again on a coarser k-mesh, and its energy is corrected to the usual mesh by the change that r²SCAN shows between the two. In HSE06, where we tested it, that leaves an error of about 2 meV per atom in an insulator, and up to 20 in a metal. Where both functionals give a crystal no moments and a gap of over 0.15 eV, and r²SCAN shows that the coarser mesh displaces its structure, that is corrected in the same way."}, "notes": ["PBE0 began from r²SCAN's result, and ran on a coarser k-mesh. Its energy is corrected to the usual mesh by the change that r²SCAN shows between the two, which in a metal leaves it uncertain by 5 to 20 meV per atom."], "structure": {"cell": {"a": 7.367}, "sites": [["Zr", "4a", 0, 0, 0], ["B", "48i", 0.5, 0.1697, 0.1697]], "relaxed_in": "PBE0", "starting_structure": "a measured one from the Crystallography Open Database", "before_relaxation": {"space_group": "Fm-3m", "cell": {"a": 7.408}, "sites": [["Zr", "4a", 0, 0, 0], ["B", "48i", 0.5, 0.1698, 0.1698]]}}, "values": {"volume_Å3_per_atom": 7.69, "density_g_per_cm3": 3.67, "formation_energy_eV_per_atom": -0.211, "band_gap_eV": 0.0, "magnetic_order": "none"}, "measured": ["Measured at 293 K: a = 7.408 Å (Zeitschrift für Kristallographie - New Crystal Structures 217, 301, 2002; COD 8100741). The relaxed volume is 1.6% smaller. In the measured cell, the relaxed fractional coordinates put every atom within 0.01 Å of its measured place."], "notes_on_the_results": {"notes": ["Relaxed ZrB₁₂: space group Fm-3m, 13 atoms in the primitive cell, 7.69 Å³ per atom, 3.67 g/cm³", "Neighbours: Zr has 24 B at 2.74 Å. B has 5 B (1 at 1.67 and 4 at 1.77 Å) and 2 Zr at 2.74 Å.", "Formation energy: −0.211 eV per atom, from hcp Zr (space group P6_3/mmc) and α-rhombohedral B (space group R-3m).", "Magnetism: no moments.", "r²SCAN had relaxed the crystal to 7.77 Å³ per atom.", "Band gap (PBE0): none, so it is a metal."]}, "run_times": {"this_calculation": ["r²SCAN single point, 6 runs (13 atoms): from 3 s (5×5×5 k-mesh) to 10 s (1,024 k-points) on 4 vCPUs, summing to 35 s.", "r²SCAN relaxation (13 atoms, 7×7×7 k-mesh, 5 steps): 6 s on 4 vCPUs (AMD EPYC).", "PBE0 relaxation (13 atoms, 5×5×5 k-mesh, 4 steps): 42 s on 16 vCPUs (Intel Xeon).", "Together these used 14 vCPU-minutes."]}}